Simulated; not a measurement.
{"formula": "Rh5Si3", "space_group": "Pbam", "property": "orbital make-up of the electronic states", "method": {"name": "r²SCAN, with Löwdin's projections of the states", "program": "our DFT code", "known_error": "In our tests on 61 crystals, our DFT code and VASP agreed within 0.05 eV on a centre and 1 point on a share nine times in ten, but another choice of orbitals often changes a share by 10 to 60% of itself, and typically moves a centre by 0.1 eV, or by 0.3 for an early metal's d and 0.7 for a metal's p."}, "notes": ["Our DFT code projects the states on free atoms' orbitals, made orthogonal by Löwdin's method, and our own script averages over energy, so counts and shares are approximate.", "A shell's centre is the mean energy of the middle 80% of its filled states, over all its element's atoms, and its marks are the means around their 10% and 90% points. Its count includes its share of the bonds, so a formally empty shell has one too.", "Energies are from the Fermi level, and states are counted down to −12 eV, or −17 for Si 3p. A shell may have gaps between its marks, so its centre is a mean and needn't be a level. Weight in a distant band can pull a mark far out, and the centre too.", "Densities of states are of both spins, and are converged to about 5%, except beside narrow peaks and in dips. Those at the Fermi level are averaged over about 0.1 eV, so beside a steep edge they take in its tail.", "The rest of the states lies in shells that aren't named, such as most elements' outer s, or in no orbital, as between the atoms. Most metals' empty p shells aren't projected on, so their neighbours' counts and shares take in part of that weight."], "values": {"filled_shells": {"Rh 4d": {"electrons_per_atom": 8.4, "centre_eV": -3.19, "lower_mark_eV": -6.0, "upper_mark_eV": -1.1}, "Si 3p": {"electrons_per_atom": 2.6, "centre_eV": -4.85, "lower_mark_eV": -7.1, "upper_mark_eV": -1.8}}, "states_at_the_fermi_level_per_eV_per_atom": 0.51, "mean_states_per_eV_per_atom_in_ranges_from_the_fermi_level": {"−1.5 to 0 eV": 0.65, "−0.3 to 0 eV": 0.53, "0 to 0.3 eV": 0.45, "0 to 1.5 eV": 0.37}, "shares_at_the_fermi_level_percent": {"Rh 4d": 81, "Si 3p": 12, "the rest": 7}, "states_at_the_fermi_level_per_eV_per_atom_of_its_element": {"Rh 4d": 0.66, "Si 3p": 0.16}}, "structure": {"cell": {"a": 5.347, "b": 10.217, "c": 3.868}, "sites": [["Rh", "2a", 0, 0, 0], ["Rh", "4g", 0.1605, 0.2875, 0], ["Rh", "4h", 0.1662, 0.6074, 0.5], ["Si", "2c", 0, 0.5, 0], ["Si", "4h", 0.094, 0.8447, 0.5]], "relaxed_in": "r²SCAN", "starting_structure": "a calculated one from the Materials Project"}, "ground_state": {"method": "r²SCAN", "program": "our DFT code", "energy_above_hull_meV_per_atom": 42, "magnetic_order": "none"}, "notes_on_the_results": {"notes": ["Within 1.5 eV of the Fermi level the density of states, per eV and atom and averaged over about 0.1 eV, is highest (1.13) at the lower end of that range. Within 1.5 eV of the Fermi level it is lowest (0.20) at +0.45 eV."]}, "run_times": {"this_property": ["Our DFT code, r²SCAN single point with density of states (16 atoms, 252 k-points, 1,428-point k-mesh for the density of states): 35 s on 16 vCPUs (AMD EPYC)."]}}